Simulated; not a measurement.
{"formula": "HgSnAs2", "space_group": "I-42d", "property": "phonon-limited electrical resistivity", "method": {"name": "An attempt at harmonic phonons and their coupling to the electrons by linear response in r²SCAN, without spin–orbit coupling", "program": "dft", "known_error": "In our tests it gave 0.35 to 1.6 times the measured resistivities of 37 compounds, and typically 0.85 times."}, "notes": ["The run wasn't on the structure given, but on the one to which it relaxes again in r²SCAN without dispersion forces."], "caution": "The crystal's structure or ground state is in some doubt; see the notes after the results.", "structure": {"cell": {"a": 6.12, "c": 11.998}, "sites": [["Hg", "4a", 0, 0, 0], ["Sn", "4b", 0, 0, 0.5], ["As", "8d", 0.2527, 0.25, 0.125]], "relaxed_in": "r²SCAN+rVV10", "starting_structure": "a calculated one, made by putting other elements into a structure from the Materials Project or the Crystallography Open Database and relaxing it with the learned potential PET-OMat"}, "values": {"resistivity_300K_microohm_cm": null}, "ground_state": {"method": "r²SCAN+rVV10", "program": "dft", "energy_above_hull_meV_per_atom": 18, "magnetic_order": "none"}, "notes_on_the_results": {"notes": ["No value is given. On its mesh of k-points, and without spin–orbit coupling, r²SCAN gives it a gap of about 0.1 eV, so the linear response wasn't started. The crystal may be a semiconductor, or a semimetal whose small pockets that mesh misses.", "The remaining notes are on the crystal's structure and ground state.", "The ground state's bands, in r²SCAN+rVV10, touch or overlap only slightly, and that functional can close a real gap."]}, "run_times": {"this_property": ["r²SCAN single point, 3 runs (8 atoms): from 9 s (75 k-points) to 17 s (6×6×6 k-mesh) on 4 vCPUs (Intel Xeon), summing to 42 s.", "r²SCAN relaxation (8 atoms, 75 k-points, 4 steps): 14 s on 4 vCPUs (Intel Xeon).", "Together these used 3.7 vCPU-minutes."]}}